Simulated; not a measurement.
{"formula": "SrGeO3", "space_group": "P2_1/c", "property": "Bader charges", "method": {"name": "r²SCAN, with Bader's analysis of the density", "program": "our DFT code", "known_error": "In our tests on over 100 crystals, our DFT code's and VASP's mean charges of an element differed by 0.01 e in the median, and by about 0.3 e at most, in perchlorates, where our DFT code's match a calculation with all the electrons."}, "notes": ["A Bader charge is not an oxidation state: in a salt it's usually smaller, and in an alloy it also counts how the atoms share the space.", "Our own script averages the atoms' charges, and gives any maximum of the density on a bond between two like atoms of a non-metal or metalloid to those atoms.", "The remaining notes are on the crystal's structure and ground state.", "The gap in r²SCAN is typically 20 to 30% too narrow, by our tests."], "caution": "The crystal's structure or ground state is in some doubt; see the notes after the results.", "structure": {"cell": {"a": 6.873, "b": 5.049, "c": 10.247, "beta": 117.75}, "sites": [["Sr", "4e", 0.2163, 0.2378, 0.137], ["Ge", "4e", 0.4096, 0.7502, 0.498], ["O", "4e", 0.1763, 0.7419, 0.0245], ["O", "4e", 0.3402, 0.0646, 0.8846], ["O", "4e", 0.4525, 0.5509, 0.8683]], "relaxed_in": "r²SCAN", "starting_structure": "a calculated one from the Alexandria database"}, "values": {"mean_charges_e": {"Sr": 1.66, "Ge": 2.43, "O": -1.37}, "mean_basin_volumes_Å3": {"Sr": 18.5, "Ge": 7.3, "O": 16.8}}, "ground_state": {"method": "r²SCAN", "program": "our DFT code", "energy_above_hull_meV_per_atom": 79, "magnetic_order": "none"}, "notes_on_the_results": {"notes": ["The basins leave out 3% of the cell, where the density is under 0.001 electrons per bohr³.", "The remaining notes are on the crystal's structure and ground state.", "The crystal lies 79 meV per atom above another structure of this formula, a measured one (COD 1530475) in space group P-1."]}, "run_times": {"this_property": ["Our DFT code, r²SCAN single point with Bader charges (20 atoms, 120 k-points): 13 s on 16 vCPUs (AMD EPYC)."]}}